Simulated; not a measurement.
{"formula": "CoPSe", "space_group": "Pbca", "property": "relaxed structure and formation energy", "method": {"name": "r²SCAN", "program": "dft", "known_error": "On compounds other than oxides and halides in our tests, it missed measured formation enthalpies by 0.06 eV per atom and volumes by 1.6% on average. Its competing phases and elements may have used any of our builds. Put on one zero, their energies agreed within 0.13 meV per atom in nine of ten, but about one magnetic run in fifty ended in another state."}, "notes": ["A learned potential took the relaxation's first steps, and DFT finished it. No distortion of lower symmetry was looked for, except any that an order of spins or orbitals brings, so the crystal may be unstable against one.", "The hull is built from a list of measured and predicted phases of these elements, in the same method. Most of those were relaxed by a learned potential and then loosely by DFT, which in a few left the potential's cell as it was.", "In our tests the cohesive energies of 22 transition metals missed by 0.4 eV per atom on average, and a compound carries its elements' errors in proportion."], "values": {"formation_energy_eV_per_atom": -0.477, "energy_above_hull_meV_per_atom": 0, "cohesive_energy_eV_per_atom": 4.02, "band_gap_eV": 0.86, "gap_is_direct": false, "least_direct_gap_eV": 1.12, "density_g_per_cm3": 6.35, "volume_Å3_per_atom": 14.72, "magnetic_order": "none", "dimensions_of_bonding": 3, "is_polar": false, "nearest_neighbours_Å": {"Co–P": 2.21, "P–Se": 2.33}, "neighbours": {"Co": "3 P (1 at 2.21, 1 at 2.22 and 1 at 2.25 Å) and 3 Se (1 at 2.37, 1 at 2.42 and 1 at 2.43 Å) [CoP₃Se₃ octahedron, angles 81 to 98°]", "P": "3 Co (1 at 2.21, 1 at 2.22 and 1 at 2.25 Å) and 1 Se at 2.33 Å", "Se": "1 P at 2.33 Å and 3 Co (1 at 2.37, 1 at 2.42 and 1 at 2.43 Å)"}, "shortest_distances_of_other_pairs_Å": {"Co–Co": 3.36}, "lowest_mixture_of_other_formulas": [{"formula": "CoP2", "space_group": "P2_1/c", "share_of_atoms": 0.5, "formation_energy_eV_per_atom": -0.519, "structure_is_from": "the Materials Project"}, {"formula": "CoSe2", "space_group": "Pnnm", "share_of_atoms": 0.5, "formation_energy_eV_per_atom": -0.335, "structure_is_from": "the Materials Project"}], "energy_above_that_mixture_meV_per_atom": -50}, "measured": ["Measured: density 6.39 g/cm³ (pararammelsbergite type, 298 K, X-ray density)."], "structure": {"cell": {"a": 5.577, "b": 5.659, "c": 11.191}, "sites": [["Co", "8c", 0.0135, 0.1787, 0.1198], ["P", "8c", 0.1264, 0.6807, 0.5648], ["Se", "8c", 0.1184, 0.0703, 0.3237]], "relaxed_in": "r²SCAN", "before_relaxation": {"source": "a calculated one from the Materials Project", "space_group": "Pbca", "cell": {"a": 5.6, "b": 5.683, "c": 11.233}, "sites": [["Co", "8c", 0.0137, 0.1792, 0.12], ["P", "8c", 0.1284, 0.6793, 0.5643], ["Se", "8c", 0.1187, 0.0696, 0.3231]]}}, "notes_on_the_results": {"notes": ["Through its 3 Se, Co shares corners with 6 Co (Co–Se–Co 114 to 117°). That count leaves out P.", "The formation energy is relative to ferromagnetic fcc Co (lower in r²SCAN than its usual form), black P (measured enthalpies usually start from red P or else from white P, which lies higher) and trigonal Se.", "Another structure of this formula, one from the Materials Project in space group P2_13, lies 37 meV per atom above the crystal.", "The relaxed crystal is itself among the listed phases, one from the Materials Project, and the Materials Project or the COD lists a sample in its space group.", "No moments survive from a start with parallel spins.", "The band gap is indirect, from a point near k = (0, 0.34, 0.23) to Γ. The least direct gap lies at a point near k = (0.01, 0.32, 0.12). Here k is in the reciprocal axes of the conventional cell.", "At its size, the gap in r²SCAN is typically 20 to 40% too narrow, by our tests, and can be under half the real one."]}, "run_times": {"relaxation_and_ground_state": ["r²SCAN single point (24 atoms, 24 k-points, spin-polarised): 27 s on 4 vCPUs (AMD EPYC).", "r²SCAN single point (24 atoms, 120 k-points): 11 s on 16 vCPUs (AMD EPYC).", "r²SCAN relaxation (24 atoms, 24 k-points, 6 steps): 13 s on 16 vCPUs (AMD EPYC).", "r²SCAN single point with band energies, 3 runs (24 atoms, 64 k-points): from 12 s (bands at 39 k-points) to 20 s (bands at 86 k-points) on 16 vCPUs (AMD EPYC), summing to 44 s.", "Together these used 20 vCPU-minutes."]}}